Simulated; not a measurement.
{"formula": "MnGe2O6", "space_group": "P4_2/mnm", "property": "band gap and magnetic moments under pressure", "method": {"name": "r²SCAN+U (U = 1.7 eV on Mn), from cells of slightly less and more volume with the shape and atoms relaxed, at 0 K", "program": "dft", "known_error": "In our tests of r²SCAN on nine mostly stiff crystals without moments, the gap's dE/d ln V was on average 1.0 eV from the measured one and its dE/dP 7 meV per GPa, though a soft crystal's error per GPa can be many times that, and those tests say nothing of a magnet's slopes."}, "notes": ["The remaining notes are on the crystal's structure and ground state.", "In our tests on oxides, the gap in r²SCAN with a U missed measured ones by 0.5 eV on average, and was about as often too wide as too narrow.", "r²SCAN+U can choose the wrong magnetic order, or give one to a crystal that really has none."], "structure": {"cell": {"a": 4.403, "c": 8.645}, "sites": [["Mn", "2a", 0, 0, 0], ["Ge", "4e", 0, 0, 0.3334], ["O", "4f", 0.3065, 0.3065, 0], ["O", "8j", 0.3059, 0.3059, 0.3322]], "relaxed_in": "r²SCAN+U (U = 1.7 eV on Mn)", "starting_structure": "a calculated one from the Alexandria database"}, "values": {"gap_slope_with_pressure_meV_per_GPa": 32.6, "gap_slope_with_log_volume_eV": -8.04, "least_direct_gap_slope_with_log_volume_eV": -8.04, "log_moment_slope_with_log_volume": 0.46, "hydrostatic_bulk_modulus_GPa": 247}, "ground_state": {"method": "r²SCAN+U", "program": "dft", "energy_above_hull_meV_per_atom": 0, "band_gap_eV": 1.35, "magnetic_order": "ferromagnetic"}, "notes_on_the_results": {"notes": ["With 2% less and more volume (steps of 0.02 in ln V), and the shape and atoms relaxed, in the same magnetic order, the pressure changes by +5.21 and −4.67 GPa, which is a bulk modulus of 247 GPa. Each 1% of volume changes a by 0.40% and c by 0.20%.", "The r²SCAN+U gap changes by +163 meV when squeezed and by −159 meV when stretched, so dE/d ln V is −8.04 eV and dE/dP is 32.6 meV per GPa.", "The least direct gap changes by +162 meV when squeezed and by −160 meV when stretched, so its dE/d ln V is −8.04 eV and its dE/dP is 32.6 meV per GPa.", "The integral of the spin density's size, which is 0.38 μB per atom, changes by −0.86% when squeezed and by +0.96% when stretched, so d ln m/d ln V is 0.46. The net moment doesn't change.", "The remaining notes are on the crystal's structure and ground state.", "The gap depends on the magnetic order: on the k-points of the final runs in r²SCAN+U, an order with opposed spins at +0.8 meV per Mn has a gap about 0.4 eV wider than the given order's."]}, "run_times": {"this_property": ["r²SCAN+U relaxation in a fixed cell, 5 runs (18 atoms, 216 k-points, spin-polarised): from 11 s (1 step) to 22 s (4 steps) on 16 vCPUs (AMD EPYC), summing to 79 s.", "r²SCAN+U single point with band energies, 3 runs (18 atoms, 216 k-points, spin-polarised): from 11 s to 15 s (both of those: bands at 24 k-points) on 16 vCPUs (AMD EPYC), summing to 38 s.", "Together these used 31 vCPU-minutes."]}}